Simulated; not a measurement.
{"formula": "Mg5Rh4Au", "space_group": "P4/mmm", "property": "Bader charges", "method": {"name": "r²SCAN, with Bader's analysis of the density", "program": "our DFT code", "known_error": "In our tests on over 100 crystals, our DFT code's and VASP's mean charges of an element differed by 0.01 e in the median, and by about 0.3 e at most, in perchlorates, where our DFT code's match a calculation with all the electrons."}, "notes": ["Sites are numbered by element in the order of the structure's list, and are given only where an element's atoms differ by 0.05 e or more.", "A Bader charge is not an oxidation state: in a salt it's usually smaller, and in an alloy it also counts how the atoms share the space.", "Our own script averages the atoms' charges, and gives any maximum of the density on a bond between two like atoms of a non-metal or metalloid to those atoms.", "Electrons between the atoms, as in an electride, count as an atom's unless the density has a maximum there.", "The values leave out spin–orbit coupling."], "structure": {"cell": {"a": 3.143, "c": 15.406}, "sites": [["Mg", "1a", 0, 0, 0], ["Mg", "2g", 0, 0, 0.1961], ["Mg", "2g", 0, 0, 0.3891], ["Rh", "2h", 0.5, 0.5, 0.0984], ["Rh", "2h", 0.5, 0.5, 0.2963], ["Au", "1d", 0.5, 0.5, 0.5]], "relaxed_in": "r²SCAN", "starting_structure": "a calculated one from the Alexandria database"}, "values": {"mean_charges_e": {"Mg": 1.59, "Rh": -1.63, "Au": -1.42}, "charges_of_unlike_sites_e": {"Rh1": -1.59, "Rh2": -1.68}, "mean_basin_volumes_Å3": {"Mg": 5.2, "Rh": 24.9, "Au": 26.7}}, "ground_state": {"method": "r²SCAN", "program": "our DFT code", "energy_above_hull_meV_per_atom": 15, "magnetic_order": "none"}, "run_times": {"this_property": ["Our DFT code, r²SCAN single point with Bader charges (10 atoms, 576 k-points): 19 s on 4 vCPUs (AMD EPYC)."]}}